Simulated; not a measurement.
{"formula": "TaCo2", "space_group": "Fd-3m", "property": "vacancy", "of": {"defect": "Ta vacancy", "charge": 0}, "method": {"name": "r²SCAN supercell, relaxed in a fixed cell", "program": "dft", "known_error": "In 25 pure metals the vacancy's energy was 0.3 eV from the measured one on average and up to 1.1 eV off; no alloy or metallic compound was checked, and of magnetic compounds only two oxides, whose O vacancies were 0.3 and 0.9 eV too high."}, "notes": ["It is in a ferromagnetic supercell of 48 atoms that repeats every 9.6 Å.", "In the compound the chemical potential of Ta is at most its element's, and wherever it is lower, the vacancy costs less by as much.", "The values leave out spin–orbit coupling.", "The remaining notes are on the crystal's structure and ground state.", "A real form can lie above another if it is made at high pressure or temperature. DFT can also misrank two forms, as r²SCAN puts rutile above anatase, and hcp Co above bcc.", "r²SCAN puts the magnetic metals Cr, Fe and Co too low in energy beside many of their compounds, so one that has been made can seem unstable, most of all where that element is among its competing phases.", "r²SCAN can give a metal moments that are too large, or that the real one lacks, and can choose the wrong order."], "caution": "The crystal's structure or ground state is in some doubt; see the notes after the results.", "structure": {"origin_choice": 2, "cell": {"a": 6.754}, "sites": [["Ta", "8a", 0.125, 0.125, 0.125], ["Co", "16d", 0.5, 0.5, 0.5]], "relaxed_in": "r²SCAN", "starting_structure": "a measured one from the Crystallography Open Database"}, "values": {"formation_energy_with_its_atom_put_in_its_element_eV": 2.62, "the_same_with_no_atom_moved_eV": 3.0, "element_as": "bcc Ta (space group Im-3m)", "change_of_net_moment_muB": -2.6}, "ground_state": {"method": "r²SCAN", "program": "dft", "energy_above_hull_meV_per_atom": 34, "magnetic_order": "ferromagnetic"}, "notes_on_the_results": {"notes": ["Relaxing moves the nearest atoms: 12 Co by 0.01 Å inwards on average; 4 Ta by 0.21 Å inwards on average.", "A learned potential (PET-OMat) gave DFT its first guess, and found no other low minimum by pushing the atoms around this vacancy.", "The remaining notes are on the crystal's structure and ground state.", "Another structure of this formula, one built by analogy in space group I4/mmm, lies 12 meV per atom below the crystal."]}, "run_times": {"this_property": ["The learned potential PET-OMat, relaxations of a supercell with a vacancy (47 atoms, 1 defect position): 40 s on 16 vCPUs (AMD EPYC).", "r²SCAN relaxation in a fixed cell, 2 runs (3×3×3 k-mesh, spin-polarised): 50 s (48 atoms, 4 steps) and 63 s (47 atoms, 5 steps) on 16 vCPUs (AMD EPYC).", "r²SCAN single point, 2 runs (6 atoms, spin-polarised): 7 s (6×6×6 k-mesh) and 16 s (12×12×12 k-mesh) on 4 vCPUs (AMD EPYC).", "r²SCAN single point, 2 runs (47 atoms, spin-polarised): 58 s (3×3×3 k-mesh) and 2.3 min (6×6×6 k-mesh) on 16 vCPUs (AMD EPYC).", "Together these used 94 vCPU-minutes.", "Its runs, timed or not, include those on the perfect crystal, but not any shared ones behind its element's energy."]}}